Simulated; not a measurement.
{"material": "amorphous MgO on SiGe₃", "family": "amorphous insulators on silicon, germanium and other cubic channels", "design": {"channel": "SiGe3", "host": "Mg", "guest": null, "share": 0.4, "nitrogen": 0}, "what": "one periodic stack of amorphous MgO and SiGe₃(001), with two interfaces", "formula": "Mg78Ge64O94Si24", "method": "A stack is periodic, with two abrupt interfaces on SiGe₃(001), and has no native oxide, interlayer, hydrogen or fixed charge. The insulator has just enough extra anions to take the electrons of the faces' cut bonds. The channel is an unstrained, ordered cell of eight atoms, and not a random alloy. The insulator was melted and quenched between the faces by the learned potential PET-MAD, with every mass set to 25 u, under restraints that keep the channel whole, its back bonds free of anions, the anions apart and the film unpolarised. Then r²SCAN relaxed it for up to about eight steps at one k-point, with the channel's inner planes held, and lined up the two sides by the potentials at their atoms. The insulator's edges are medians over 6 cells of the glass alone, which PET-MAD quenched and r²SCAN relaxed. They are from PBE0 with 1/ε∞ of exact exchange, in one snapshot of PET-MAD's zero-point and 300 K vibrations. The channel's edges are HSE06's at r²SCAN's lattice, with the valence edge raised as spin–orbit coupling raises r²SCAN's. The code is our DFT code, but for the channel's lattice and spin–orbit shift and the glass's ε∞, which are VASP's.", "check_against_measurements": {"summary": "This method failed its check, against internal photoemission from one group on 12 channels and photoemission from seven groups on silicon. Between channels, a change in the insulator's conduction edge over the channel's valence edge was 0.68 eV off (root mean square), where 0.5 was allowed and predicting no change gives 0.70. A change of insulator was 0.69 eV off for electrons, against 0.64, and 0.87 for holes, against 0.92. Without silica, both were about twice as far off as predicting no change. Against internal photoemission, the conduction edges of insulators other than silica lay 0.5 eV too low on silicon, on average, and 0.5 eV too high on germanium. Barriers for holes were 0.7 eV too high on average, and Al₂O₃'s and HfO₂'s on silicon 0.9 to 2.3 eV too high. Nine of the alloy channels weren't compared, SiGe among them. The channel's gap, which the barrier for electrons subtracts, is unchecked, as are the density, the permittivity and the bonds.", "properties": {}}, "caveats": ["The potential feels no long-range field, and it sets where the ions near the interface end up, and so the interface's dipole. Melting eight pairs again in r²SCAN moved their mean barriers by up to 0.7 eV, and the standard errors leave that out.", "A stack has a gap if r²SCAN gives it over 0.3 eV at its one k-point. The others are averaged in, and the mean is unsound if they are the majority.", "By our own rule, a cell is partly crystallised if its cations' strongest Bragg peak is over half a perfect crystal's. Glassy ones have 0.15 to 0.4 of it, and some lie between.", "The hybrid's gaps of these glasses can miss those of real films by about 2 eV either way. Silica's is 9.9 eV against a measured 8.9 (Afanas'ev and Stesmans, 2000)."], "this_stack": {"electron_barrier_ev": 1.877, "hole_barrier_ev": 2.966, "r2scan_gap_at_one_k_point_ev": 1.229}, "mean_of_all_stacks": {"electron_barrier_ev": 1.862, "hole_barrier_ev": 2.981, "percent_with_a_gap": 100.0}, "partly_crystallised": false, "strongest_bragg_peak_of_the_cations": 0.187, "mean_atom_of_the_channel_faces": {"bonds_to_insulator_anions": 2.188, "bonds_to_insulator_cations": 0.438, "bonds_along_the_face": 0.0, "share_with_under_four_bonds": 0.0}, "largest_force_left_ev_angstrom": 0.089, "quench_ps": 14.4, "structure_from_learned_potential": {"lattice_angstrom": [[11.229, 0.0, 0.0], [0.0, 11.229, 0.0], [0.0, 0.0, 31.904]], "sites_fractional": [["Ge", 0.0348, 0.0097, 0.4458], ["Ge", 0.2362, 0.2372, 0.441], ["Ge", 0.9858, 0.4928, 0.4302], ["Ge", 0.2785, 0.7657, 0.4399], ["Ge", 0.4977, 0.974, 0.4397], ["Ge", 0.7733, 0.2759, 0.4443], ["Ge", 0.5271, 0.5276, 0.4345], ["Ge", 0.7543, 0.7467, 0.4286], ["Ge", 0.3796, 0.1208, 0.399], ["Ge", 0.3763, 0.6266, 0.3927], ["Ge", 0.8812, 0.1215, 0.4023], ["Ge", 0.8779, 0.6245, 0.3856], ["Si", 0.1311, 0.3734, 0.3943], ["Si", 0.1378, 0.8799, 0.3971], ["Si", 0.6338, 0.3755, 0.3964], ["Si", 0.6302, 0.8818, 0.3909], ["Si", 0.254, 0.0027, 0.3531], ["Si", 0.2504, 0.4994, 0.3522], ["Si", 0.7559, 0.0072, 0.3532], ["Si", 0.7464, 0.4959, 0.3499], ["Ge", 0.0004, 0.2485, 0.3537], ["Ge", 0.0115, 0.7593, 0.3515], ["Ge", 0.503, 0.2513, 0.3547], ["Ge", 0.5039, 0.7535, 0.3504], ["Ge", 0.1264, 0.1236, 0.308], ["Ge", 0.3736, 0.3764, 0.308], ["Ge", 0.1264, 0.6236, 0.308], ["Ge", 0.3736, 0.8764, 0.308], ["Ge", 0.6264, 0.1236, 0.308], ["Ge", 0.8736, 0.3764, 0.308], ["Ge", 0.6264, 0.6236, 0.308], ["Ge", 0.8736, 0.8764, 0.308], ["Ge", 0.0014, 0.9986, 0.263], ["Ge", 0.2486, 0.2514, 0.263], ["Ge", 0.0014, 0.4986, 0.263], ["Ge", 0.2486, 0.7514, 0.263], ["Ge", 0.5014, 0.9986, 0.263], ["Ge", 0.7486, 0.2514, 0.263], ["Ge", 0.5014, 0.4986, 0.263], ["Ge", 0.7486, 0.7514, 0.263], ["Ge", 0.3736, 0.1236, 0.219], ["Ge", 0.3736, 0.6236, 0.219], ["Ge", 0.8736, 0.1236, 0.219], ["Ge", 0.8736, 0.6236, 0.219], ["Si", 0.1264, 0.3764, 0.219], ["Si", 0.1264, 0.8764, 0.219], ["Si", 0.6264, 0.3764, 0.219], ["Si", 0.6264, 0.8764, 0.219], ["Si", 0.2486, 0.9986, 0.176], ["Si", 0.2486, 0.4986, 0.176], ["Si", 0.7486, 0.9986, 0.176], ["Si", 0.7486, 0.4986, 0.176], ["Ge", 0.0014, 0.2514, 0.176], ["Ge", 0.0014, 0.7514, 0.176], ["Ge", 0.5014, 0.2514, 0.176], ["Ge", 0.5014, 0.7514, 0.176], ["Ge", 0.1264, 0.1236, 0.132], ["Ge", 0.3736, 0.3764, 0.132], ["Ge", 0.1264, 0.6236, 0.132], ["Ge", 0.3736, 0.8764, 0.132], ["Ge", 0.6264, 0.1236, 0.132], ["Ge", 0.8736, 0.3764, 0.132], ["Ge", 0.6264, 0.6236, 0.132], ["Ge", 0.8736, 0.8764, 0.132], ["Ge", 0.0035, 0.0058, 0.0845], ["Ge", 0.2499, 0.2487, 0.0887], ["Ge", 0.996, 0.507, 0.0872], ["Ge", 0.2476, 0.7564, 0.084], ["Ge", 0.4975, 0.0044, 0.0862], ["Ge", 0.7464, 0.2533, 0.0853], ["Ge", 0.506, 0.5027, 0.0848], ["Ge", 0.7419, 0.7577, 0.0877], ["Ge", 0.3523, 0.1115, 0.0424], ["Ge", 0.3768, 0.6268, 0.0404], ["Ge", 0.8673, 0.1251, 0.0396], ["Ge", 0.85, 0.6186, 0.0442], ["Si", 0.1263, 0.3758, 0.0478], ["Si", 0.1382, 0.8985, 0.0374], ["Si", 0.6381, 0.3872, 0.0386], ["Si", 0.6162, 0.8779, 0.042], ["Si", 0.256, 0.9742, 0.9743], ["Si", 0.267, 0.4721, 0.0055], ["Si", 0.7605, 0.9776, 0.9985], ["Si", 0.7614, 0.4524, 0.98], ["Ge", 0.984, 0.2783, 0.0013], ["Ge", 0.9797, 0.7709, 0.0118], ["Ge", 0.486, 0.2575, 0.0087], ["Ge", 0.4745, 0.7712, 0.9878], ["O", 0.2722, 0.9962, 0.7426], ["Mg", 0.5208, 0.6938, 0.9017], ["O", 0.3482, 0.795, 0.8373], ["O", 0.6456, 0.6338, 0.443], ["Mg", 0.4523, 0.7419, 0.7079], ["Mg", 0.9777, 0.316, 0.5789], ["O", 0.8994, 0.6655, 0.8194], ["O", 0.0075, 0.6432, 0.722], ["Mg", 0.4242, 0.2383, 0.5982], ["O", 0.7665, 0.9992, 0.6604], ["O", 0.3169, 0.5292, 0.5486], ["Mg", 0.1411, 0.4134, 0.8711], ["O", 0.2452, 0.1046, 0.95], ["Mg", 0.1968, 0.695, 0.8294], ["Mg", 0.9906, 0.1397, 0.6537], ["O", 0.6502, 0.3155, 0.7783], ["Mg", 0.1578, 0.6157, 0.6887], ["O", 0.56, 0.7489, 0.5311], ["Mg", 0.1983, 0.0676, 0.6142], ["Mg", 0.1825, 0.3149, 0.6401], ["Mg", 0.3153, 0.916, 0.8844], ["O", 0.0545, 0.6818, 0.5497], ["O", 0.7307, 0.3542, 0.943], ["Mg", 0.5695, 0.92, 0.8458], ["O", 0.2789, 0.3075, 0.4884], ["Mg", 0.42, 0.0489, 0.6773], ["Mg", 0.8092, 0.0058, 0.9], ["Mg", 0.6814, 0.4784, 0.8998], ["O", 0.7885, 0.4214, 0.8571], ["Mg", 0.0969, 0.132, 0.9161], ["Mg", 0.2057, 0.7073, 0.9391], ["O", 0.2648, 0.0472, 0.8463], ["O", 0.515, 0.4681, 0.7086], ["O", 0.4406, 0.5174, 0.8066], ["Mg", 0.7058, 0.7133, 0.7489], ["O", 0.9856, 0.0107, 0.8949], ["O", 0.9039, 0.5406, 0.6321], ["Mg", 0.5938, 0.5666, 0.6644], ["Mg", 0.3086, 0.1716, 0.7541], ["Mg", 0.651, 0.2157, 0.918], ["Mg", 0.6628, 0.8526, 0.6636], ["Mg", 0.2933, 0.4424, 0.7866], ["O", 0.1435, 0.7366, 0.6286], ["Mg", 0.7405, 0.1451, 0.6938], ["O", 0.7786, 0.5542, 0.5379], ["O", 0.2068, 0.53, 0.9626], ["O", 0.5397, 0.7637, 0.7615], ["Mg", 0.5337, 0.7199, 0.5938], ["O", 0.0354, 0.7074, 0.9635], ["O", 0.7082, 0.0281, 0.9529], ["O", 0.7388, 0.0415, 0.5614], ["Mg", 0.841, 0.3774, 0.6401], ["O", 0.0645, 0.4257, 0.5445], ["Mg", 0.532, 0.998, 0.9463], ["O", 0.9988, 0.3023, 0.6364], ["O", 0.8743, 0.7807, 0.627], ["O", 0.5915, 0.7942, 0.9477], ["O", 0.5131, 0.9007, 0.6912], ["Mg", 0.3439, 0.522, 0.6089], ["Mg", 0.6114, 0.9191, 0.5381], ["Mg", 0.6754, 0.6516, 0.5048], ["O", 0.3965, 0.921, 0.9769], ["Mg", 0.9709, 0.6355, 0.875], ["O", 0.4926, 0.0512, 0.5607], ["O", 0.7245, 0.3202, 0.6827], ["O", 0.5221, 0.3139, 0.5505], ["O", 0.1946, 0.9604, 0.561], ["O", 0.3825, 0.6904, 0.9408], ["O", 0.004, 0.4823, 0.9013], ["O", 0.442, 0.6517, 0.6477], ["O", 0.4937, 0.5219, 0.488], ["O", 0.6043, 0.7443, 0.8515], ["O", 0.6317, 0.8647, 0.6034], ["O", 0.3685, 0.3773, 0.9828], ["Mg", 0.2737, 0.9272, 0.8005], ["Mg", 0.6099, 0.0455, 0.608], ["O", 0.5164, 0.518, 0.8958], ["O", 0.6357, 0.5632, 0.6048], ["Mg", 0.5731, 0.1614, 0.5217], ["O", 0.7174, 0.5475, 0.7638], ["O", 0.1331, 0.1295, 0.4628], ["O", 0.3934, 0.3725, 0.6405], ["O", 0.1384, 0.8082, 0.7862], ["Mg", 0.9742, 0.7559, 0.7715], ["Mg", 0.0279, 0.5285, 0.9584], ["O", 0.8561, 0.8687, 0.9841], ["Mg", 0.3995, 0.6756, 0.5227], ["O", 0.2237, 0.4803, 0.7311], ["O", 0.8278, 0.8518, 0.7582], ["Mg", 0.974, 0.7486, 0.4998], ["Mg", 0.7263, 0.2661, 0.8334], ["O", 0.0155, 0.2533, 0.9485], ["Mg", 0.3128, 0.7865, 0.6418], ["O", 0.6799, 0.0567, 0.7425], ["Mg", 0.7806, 0.0076, 0.7897], ["O", 0.7428, 0.572, 0.9512], ["Mg", 0.3727, 0.5049, 0.9297], ["O", 0.4483, 0.1879, 0.7205], ["O", 0.5785, 0.0197, 0.4829], ["Mg", 0.526, 0.301, 0.6793], ["Mg", 0.9162, 0.4772, 0.5157], ["Mg", 0.8347, 0.5068, 0.8067], ["O", 0.8833, 0.3921, 0.4587], ["O", 0.8593, 0.1572, 0.8022], ["O", 0.0196, 0.5796, 0.4751], ["Mg", 0.7977, 0.6339, 0.5954], ["O", 0.9245, 0.4022, 0.7644], ["O", 0.9963, 0.1846, 0.5394], ["Mg", 0.9428, 0.1341, 0.8526], ["Mg", 0.7789, 0.7765, 0.8465], ["Mg", 0.0667, 0.5029, 0.7599], ["O", 0.4746, 0.9943, 0.8899], ["O", 0.0436, 0.916, 0.6997], ["O", 0.704, 0.6932, 0.6874], ["Mg", 0.8219, 0.9395, 0.6052], ["Mg", 0.8795, 0.6612, 0.6765], ["O", 0.2023, 0.8887, 0.936], ["O", 0.0736, 0.2447, 0.8653], ["O", 0.1927, 0.5008, 0.6415], ["Mg", 0.7657, 0.7437, 0.949], ["Mg", 0.5466, 0.9392, 0.7493], ["Mg", 0.8201, 0.1823, 0.5422], ["Mg", 0.1823, 0.7874, 0.5683], ["O", 0.8648, 0.7703, 0.8998], ["Mg", 0.964, 0.2318, 0.7616], ["O", 0.3439, 0.2723, 0.8073], ["Mg", 0.0633, 0.5835, 0.606], ["O", 0.7432, 0.9488, 0.8458], ["O", 0.7211, 0.2369, 0.4938], ["Mg", 0.026, 0.848, 0.9117], ["O", 0.0063, 0.9278, 0.4922], ["O", 0.9066, 0.426, 0.9884], ["O", 0.8028, 0.1834, 0.8867], ["O", 0.282, 0.7333, 0.702], ["O", 0.1323, 0.1878, 0.767], ["Mg", 0.6648, 0.4252, 0.5652], ["Mg", 0.4774, 0.6907, 0.8126], ["Mg", 0.1837, 0.847, 0.7283], ["O", 0.3924, 0.8655, 0.4581], ["Mg", 0.0288, 0.8592, 0.6413], ["O", 0.1226, 0.7197, 0.8837], ["Mg", 0.0408, 0.0192, 0.5464], ["O", 0.5027, 0.0295, 0.8005], ["Mg", 0.1912, 0.1917, 0.825], ["Mg", 0.4344, 0.1274, 0.8466], ["O", 0.358, 0.7686, 0.5765], ["Mg", 0.3499, 0.4741, 0.6894], ["Mg", 0.4027, 0.4032, 0.5193], ["O", 0.5586, 0.2516, 0.8651], ["Mg", 0.3426, 0.2475, 0.9365], ["O", 0.1577, 0.516, 0.8177], ["Mg", 0.1174, 0.0733, 0.7194], ["Mg", 0.4502, 0.3912, 0.8539], ["O", 0.8042, 0.3248, 0.5794], ["Mg", 0.5638, 0.172, 0.7662], ["O", 0.5294, 0.1587, 0.6419], ["O", 0.2486, 0.6959, 0.4879], ["Mg", 0.3642, 0.9465, 0.5738], ["O", 0.5065, 0.1896, 0.9563], ["O", 0.2433, 0.2263, 0.586], ["O", 0.9225, 0.132, 0.711], ["O", 0.1649, 0.1518, 0.6676], ["Mg", 0.7647, 0.391, 0.7379], ["Mg", 0.5631, 0.4673, 0.7676], ["O", 0.3256, 0.9636, 0.6344], ["Mg", 0.8991, 0.3355, 0.903], ["Mg", 0.8753, 0.9587, 0.7105], ["Mg", 0.1593, 0.2634, 0.533], ["Mg", 0.1584, 0.5612, 0.5193], ["O", 0.3066, 0.3718, 0.8944], ["O", 0.9949, 0.0089, 0.6092], ["O", 0.8059, 0.7639, 0.4803]]}, "structure_after_r2scan": {"lattice_angstrom": [[11.229, 0.0, 0.0], [0.0, 11.229, 0.0], [0.0, 0.0, 31.904]], "sites_fractional": [["Ge", 0.029, 0.0044, 0.4453], ["Ge", 0.2295, 0.2296, 0.4413], ["Ge", 0.9801, 0.4832, 0.4302], ["Ge", 0.2732, 0.7609, 0.44], ["Ge", 0.4922, 0.9664, 0.4398], ["Ge", 0.7671, 0.2692, 0.4443], ["Ge", 0.5207, 0.5205, 0.4341], ["Ge", 0.7479, 0.7377, 0.43], ["Ge", 0.3771, 0.1174, 0.3999], ["Ge", 0.3722, 0.6228, 0.3929], ["Ge", 0.8762, 0.1171, 0.4026], ["Ge", 0.8757, 0.6206, 0.3866], ["Si", 0.1279, 0.368, 0.3949], ["Si", 0.1346, 0.8767, 0.3973], ["Si", 0.6305, 0.3717, 0.3964], ["Si", 0.628, 0.8761, 0.3921], ["Si", 0.2522, 0.0003, 0.3529], ["Si", 0.247, 0.4959, 0.3518], ["Si", 0.7522, 0.0027, 0.3531], ["Si", 0.7442, 0.4942, 0.3497], ["Ge", 0.9969, 0.2447, 0.3535], ["Ge", 0.0089, 0.7562, 0.3514], ["Ge", 0.5002, 0.248, 0.3541], ["Ge", 0.5016, 0.7502, 0.3505], ["Ge", 0.1264, 0.1236, 0.308], ["Ge", 0.3736, 0.3764, 0.308], ["Ge", 0.1264, 0.6236, 0.308], ["Ge", 0.3736, 0.8764, 0.308], ["Ge", 0.6264, 0.1236, 0.308], ["Ge", 0.8736, 0.3764, 0.308], ["Ge", 0.6264, 0.6236, 0.308], ["Ge", 0.8736, 0.8764, 0.308], ["Ge", 0.0014, 0.9986, 0.263], ["Ge", 0.2486, 0.2514, 0.263], ["Ge", 0.0014, 0.4986, 0.263], ["Ge", 0.2486, 0.7514, 0.263], ["Ge", 0.5014, 0.9986, 0.263], ["Ge", 0.7486, 0.2514, 0.263], ["Ge", 0.5014, 0.4986, 0.263], ["Ge", 0.7486, 0.7514, 0.263], ["Ge", 0.3736, 0.1236, 0.219], ["Ge", 0.3736, 0.6236, 0.219], ["Ge", 0.8736, 0.1236, 0.219], ["Ge", 0.8736, 0.6236, 0.219], ["Si", 0.1264, 0.3764, 0.219], ["Si", 0.1264, 0.8764, 0.219], ["Si", 0.6264, 0.3764, 0.219], ["Si", 0.6264, 0.8764, 0.219], ["Si", 0.2486, 0.9986, 0.176], ["Si", 0.2486, 0.4986, 0.176], ["Si", 0.7486, 0.9986, 0.176], ["Si", 0.7486, 0.4986, 0.176], ["Ge", 0.0014, 0.2514, 0.176], ["Ge", 0.0014, 0.7514, 0.176], ["Ge", 0.5014, 0.2514, 0.176], ["Ge", 0.5014, 0.7514, 0.176], ["Ge", 0.1264, 0.1236, 0.132], ["Ge", 0.3736, 0.3764, 0.132], ["Ge", 0.1264, 0.6236, 0.132], ["Ge", 0.3736, 0.8764, 0.132], ["Ge", 0.6264, 0.1236, 0.132], ["Ge", 0.8736, 0.3764, 0.132], ["Ge", 0.6264, 0.6236, 0.132], ["Ge", 0.8736, 0.8764, 0.132], ["Ge", 0.0016, 0.0041, 0.085], ["Ge", 0.2493, 0.2476, 0.0893], ["Ge", 0.9936, 0.5065, 0.0875], ["Ge", 0.2453, 0.7553, 0.0846], ["Ge", 0.4957, 0.0037, 0.0868], ["Ge", 0.7452, 0.2507, 0.0859], ["Ge", 0.5045, 0.5012, 0.0855], ["Ge", 0.7416, 0.7562, 0.0882], ["Ge", 0.3433, 0.1031, 0.0433], ["Ge", 0.3665, 0.6162, 0.0417], ["Ge", 0.8592, 0.1154, 0.0402], ["Ge", 0.8412, 0.6092, 0.0447], ["Si", 0.1168, 0.3671, 0.0488], ["Si", 0.1288, 0.8899, 0.0377], ["Si", 0.629, 0.3786, 0.0395], ["Si", 0.6069, 0.8687, 0.0434], ["Si", 0.2444, 0.9591, 0.9759], ["Si", 0.2562, 0.4604, 0.0067], ["Si", 0.7503, 0.9641, 0.0], ["Si", 0.7505, 0.4362, 0.9814], ["Ge", 0.9756, 0.266, 0.0025], ["Ge", 0.9698, 0.7593, 0.0133], ["Ge", 0.4754, 0.2467, 0.0102], ["Ge", 0.4617, 0.7548, 0.9884], ["O", 0.249, 0.9759, 0.7456], ["Mg", 0.5085, 0.6763, 0.9034], ["O", 0.3275, 0.7752, 0.8387], ["O", 0.6392, 0.6251, 0.4439], ["Mg", 0.435, 0.7216, 0.7082], ["Mg", 0.9623, 0.302, 0.5791], ["O", 0.8814, 0.6453, 0.8203], ["O", 0.9884, 0.6208, 0.7218], ["Mg", 0.4127, 0.2203, 0.5977], ["O", 0.7488, 0.9814, 0.6595], ["O", 0.3066, 0.5164, 0.5483], ["Mg", 0.1244, 0.3943, 0.8717], ["O", 0.2323, 0.0901, 0.9522], ["Mg", 0.1773, 0.673, 0.83], ["Mg", 0.975, 0.1227, 0.6539], ["O", 0.63, 0.2969, 0.7798], ["Mg", 0.1395, 0.5978, 0.6875], ["O", 0.5488, 0.7347, 0.5309], ["Mg", 0.1831, 0.0499, 0.615], ["Mg", 0.1664, 0.2962, 0.6406], ["Mg", 0.3022, 0.8984, 0.885], ["O", 0.0437, 0.6693, 0.549], ["O", 0.7199, 0.336, 0.9451], ["Mg", 0.5557, 0.9029, 0.8465], ["O", 0.2672, 0.2996, 0.4894], ["Mg", 0.4096, 0.0305, 0.6762], ["Mg", 0.7946, 0.9872, 0.9006], ["Mg", 0.6668, 0.4592, 0.9011], ["O", 0.7721, 0.4012, 0.8583], ["Mg", 0.0838, 0.114, 0.9166], ["Mg", 0.1932, 0.6928, 0.9397], ["O", 0.2471, 0.029, 0.8482], ["O", 0.4966, 0.4497, 0.7093], ["O", 0.4215, 0.499, 0.8082], ["Mg", 0.6856, 0.693, 0.7486], ["O", 0.971, 0.9921, 0.8966], ["O", 0.8897, 0.5226, 0.6314], ["Mg", 0.5753, 0.5463, 0.6638], ["Mg", 0.2873, 0.1528, 0.753], ["Mg", 0.638, 0.1989, 0.9193], ["Mg", 0.645, 0.834, 0.6631], ["Mg", 0.2754, 0.4231, 0.7869], ["O", 0.1289, 0.7176, 0.6288], ["Mg", 0.723, 0.1262, 0.6931], ["O", 0.7675, 0.5388, 0.5382], ["O", 0.1953, 0.5167, 0.964], ["O", 0.5207, 0.7445, 0.7624], ["Mg", 0.5189, 0.7037, 0.5935], ["O", 0.0241, 0.6945, 0.9653], ["O", 0.6963, 0.0118, 0.9546], ["O", 0.7294, 0.0238, 0.5612], ["Mg", 0.8252, 0.3598, 0.6406], ["O", 0.0528, 0.4168, 0.5472], ["Mg", 0.5199, 0.9794, 0.9474], ["O", 0.9834, 0.2849, 0.6369], ["O", 0.8577, 0.7629, 0.6279], ["O", 0.5803, 0.7774, 0.9495], ["O", 0.4962, 0.8804, 0.6917], ["Mg", 0.3313, 0.5036, 0.6088], ["Mg", 0.6, 0.9046, 0.5379], ["Mg", 0.6664, 0.6389, 0.5054], ["O", 0.3851, 0.9067, 0.9796], ["Mg", 0.9542, 0.6147, 0.8752], ["O", 0.4806, 0.0398, 0.5614], ["O", 0.7085, 0.3024, 0.6836], ["O", 0.51, 0.2999, 0.5501], ["O", 0.1823, 0.9459, 0.561], ["O", 0.3707, 0.6755, 0.9431], ["O", 0.9885, 0.4634, 0.903], ["O", 0.426, 0.6338, 0.6479], ["O", 0.4838, 0.5106, 0.4874], ["O", 0.5869, 0.7267, 0.8528], ["O", 0.6155, 0.8485, 0.6032], ["O", 0.3577, 0.3656, 0.9849], ["Mg", 0.246, 0.9066, 0.8025], ["Mg", 0.6007, 0.0298, 0.6079], ["O", 0.5019, 0.5003, 0.8979], ["O", 0.6199, 0.5463, 0.6044], ["Mg", 0.5618, 0.149, 0.5216], ["O", 0.6971, 0.5288, 0.7655], ["O", 0.1262, 0.1231, 0.4634], ["O", 0.3835, 0.3553, 0.64], ["O", 0.1158, 0.7861, 0.7875], ["Mg", 0.9534, 0.734, 0.7711], ["Mg", 0.0151, 0.5157, 0.959], ["O", 0.8446, 0.8551, 0.9861], ["Mg", 0.389, 0.6634, 0.5222], ["O", 0.2061, 0.457, 0.7313], ["O", 0.8074, 0.8314, 0.7584], ["Mg", 0.969, 0.7401, 0.4986], ["Mg", 0.7082, 0.2462, 0.834], ["O", 0.0023, 0.2346, 0.95], ["Mg", 0.2984, 0.7688, 0.6421], ["O", 0.6626, 0.0377, 0.7419], ["Mg", 0.7613, 0.9881, 0.7896], ["O", 0.7295, 0.5551, 0.9528], ["Mg", 0.3575, 0.488, 0.9304], ["O", 0.4299, 0.1671, 0.7205], ["O", 0.571, 0.0083, 0.4839], ["Mg", 0.5092, 0.2827, 0.6793], ["Mg", 0.9094, 0.4715, 0.5158], ["Mg", 0.8161, 0.4872, 0.8073], ["O", 0.878, 0.3835, 0.4595], ["O", 0.8399, 0.1372, 0.8031], ["O", 0.0139, 0.5688, 0.4754], ["Mg", 0.7825, 0.6178, 0.5956], ["O", 0.9043, 0.3816, 0.7652], ["O", 0.985, 0.1713, 0.5396], ["Mg", 0.9264, 0.114, 0.8528], ["Mg", 0.7622, 0.7567, 0.8473], ["Mg", 0.0479, 0.4795, 0.7586], ["O", 0.4608, 0.9753, 0.8914], ["O", 0.0244, 0.8925, 0.7009], ["O", 0.6858, 0.6731, 0.6873], ["Mg", 0.8097, 0.9214, 0.6052], ["Mg", 0.8618, 0.6414, 0.6762], ["O", 0.1914, 0.8729, 0.9374], ["O", 0.0565, 0.2259, 0.8665], ["O", 0.1802, 0.4814, 0.6416], ["Mg", 0.7537, 0.7264, 0.9505], ["Mg", 0.5283, 0.92, 0.7497], ["Mg", 0.8086, 0.1661, 0.5415], ["Mg", 0.17, 0.7735, 0.569], ["O", 0.8496, 0.7506, 0.901], ["Mg", 0.9428, 0.2112, 0.7617], ["O", 0.3259, 0.2525, 0.8081], ["Mg", 0.0507, 0.5622, 0.6042], ["O", 0.7296, 0.9292, 0.8468], ["O", 0.7116, 0.2275, 0.4934], ["Mg", 0.0109, 0.8286, 0.9119], ["O", 0.9983, 0.9196, 0.491], ["O", 0.8961, 0.4125, 0.9905], ["O", 0.7877, 0.1643, 0.8878], ["O", 0.2645, 0.7132, 0.7029], ["O", 0.1108, 0.1676, 0.7684], ["Mg", 0.6535, 0.4094, 0.5646], ["Mg", 0.4589, 0.6729, 0.8137], ["Mg", 0.1654, 0.8259, 0.7295], ["O", 0.3872, 0.8588, 0.4589], ["Mg", 0.0133, 0.8389, 0.6419], ["O", 0.1068, 0.6977, 0.8853], ["Mg", 0.029, 0.0056, 0.5466], ["O", 0.4929, 0.0123, 0.802], ["Mg", 0.1736, 0.1728, 0.8253], ["Mg", 0.4187, 0.1095, 0.8465], ["O", 0.3456, 0.7539, 0.5767], ["Mg", 0.3317, 0.4549, 0.689], ["Mg", 0.3934, 0.3921, 0.5187], ["O", 0.5398, 0.2338, 0.868], ["Mg", 0.3328, 0.2302, 0.9374], ["O", 0.1393, 0.4949, 0.8185], ["Mg", 0.0955, 0.052, 0.7204], ["Mg", 0.4329, 0.3727, 0.8546], ["O", 0.788, 0.3055, 0.5803], ["Mg", 0.547, 0.1529, 0.7655], ["O", 0.5185, 0.1406, 0.6423], ["O", 0.24, 0.6884, 0.4875], ["Mg", 0.3527, 0.9323, 0.5742], ["O", 0.4953, 0.1757, 0.9588], ["O", 0.2296, 0.2091, 0.5871], ["O", 0.9057, 0.1103, 0.7112], ["O", 0.1485, 0.1327, 0.6692], ["Mg", 0.7443, 0.3735, 0.7386], ["Mg", 0.5429, 0.4486, 0.7683], ["O", 0.3111, 0.9463, 0.6348], ["Mg", 0.8846, 0.3159, 0.9033], ["Mg", 0.8559, 0.9378, 0.71], ["Mg", 0.1482, 0.2502, 0.5339], ["Mg", 0.1504, 0.5499, 0.5188], ["O", 0.2901, 0.3547, 0.8963], ["O", 0.9823, 0.9902, 0.61], ["O", 0.7987, 0.752, 0.4821]]}, "definitions": "The barrier for holes is the channel's valence edge less the insulator's, and that for electrons is the insulator's conduction edge less the channel's. By our own rule, the glass's valence edge passes over one filled level for every 20 anions, which in oxides usually puts it 0.2 to 0.7 eV under the highest, and with nitrogen can put it further. Its conduction edge passes over up to as many empty levels that are spread over fewer than ten atoms.", "run_times": ["r²SCAN and HSE06 on the channel's crystal in our DFT code (8 atoms): 227 s on 16 vCPUs (AMD EPYC).", "melt, quench and vibrations of the glass with PET-MAD, 6 runs (132 atoms): 2,167 to 2,276 s each on 4 vCPUs (AMD EPYC).", "r²SCAN relaxation of the glass in our DFT code, 6 runs (132 atoms): 111 to 925 s each on 16 vCPUs (AMD EPYC, Intel Xeon).", "levels of the glass in our DFT code, once with HSE06 and twice with dielectric-dependent PBE0, 6 runs (132 atoms): 323 to 548 s each on 16 vCPUs (AMD EPYC).", "melt and quench of the insulator on the channel with PET-MAD, 10 runs (260 atoms): 792 to 1,871 s each on 16 vCPUs (AMD EPYC, Intel Xeon).", "r²SCAN relaxation of the stack in our DFT code, 10 runs (260 atoms): 180 to 629 s each on 16 vCPUs (AMD EPYC, Intel Xeon)."]}